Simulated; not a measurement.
{"formula": "Li2Co(SO4)2", "space_group": "P2_1/c", "property": "infrared spectrum", "method": {"name": "r²SCAN+U (U = 2.3 eV on Co), from the harmonic vibrations at Γ and the Born charges, with those charges from Berry phases, and with the electronic permittivity in HSE06", "program": "dft", "known_error": "In our tests of r²SCAN on 200 measured infrared and Raman lines of 41 crystals, half of the frequencies were within 1.6% and nine in ten within 7%, soft ones worst, but no intensity was compared with a measurement; none of those tests was on a magnet."}, "notes": ["In our tests HSE06's electronic permittivity was 5% below the measured one in MnO, and 7 to 25% below PBEsol+U's in four oxides.", "By symmetry, the optical modes are 18Ag + 18Bg, seen in Raman spectra alone; and 20Au + 19Bu, seen in infrared spectra alone.", "Only a few kinds of bond are examined in naming a mode's motion, so it may also stretch others.", "The lines are at their harmonic, transverse frequencies. Stability away from Γ wasn't calculated. Intensities are areas, averaged over directions and for a mole of the formula as it's written. A relative one has the largest as 100, and is null where symmetry forbids the line. Brackets give the direction of the field that is absorbed. Only the main shares of the kinetic energy are given.", "The remaining notes are on the crystal's structure and ground state.", "In our tests on oxides, the gap in r²SCAN with a U missed measured ones by 0.5 eV on average, and was about as often too wide as too narrow.", "r²SCAN+U can choose the wrong magnetic order, or give one to a crystal that really has none."], "structure": {"cell": {"a": 4.969, "b": 8.075, "c": 8.767, "beta": 121.43}, "sites": [["Li", "4e", 0.0057, 0.1342, 0.6008], ["Co", "2a", 0, 0, 0], ["S", "4e", 0.3377, 0.6966, 0.3022], ["O", "4e", 0.184, 0.5809, 0.1523], ["O", "4e", 0.2035, 0.6339, 0.7463], ["O", "4e", 0.2866, 0.6486, 0.4484], ["O", "4e", 0.318, 0.1997, 0.1267]], "relaxed_in": "r²SCAN+U (U = 2.3 eV on Co)", "starting_structure": "a calculated one from the Materials Project"}, "values": {"infrared_active_lines": 39, "strongest_line_cm-1": 1085, "its_intensity_km_per_mol": 1899, "total_intensity_km_per_mol": 7998, "highest_polar_longitudinal_frequency_cm-1": 1249, "lines": [{"frequency_cm-1": 78, "symmetry": "Au (∥ b)", "relative_intensity": 0, "raman_active": false, "kinetic_energy": "O 57%, Co 27%"}, {"frequency_cm-1": 117, "symmetry": "Ag", "relative_intensity": null, "raman_active": true, "kinetic_energy": "O 69%, S 25%", "motion": "shifts SO₄ groups"}, {"frequency_cm-1": 120, "symmetry": "Bu (⊥ b)", "relative_intensity": 0, "raman_active": false, "kinetic_energy": "O 63%, Co 25%"}, {"frequency_cm-1": 122, "symmetry": "Bg", "relative_intensity": null, "raman_active": true, "kinetic_energy": "O 64%, S 27%", "motion": "shifts SO₄ groups"}, {"frequency_cm-1": 132, "symmetry": "Ag", "relative_intensity": null, "raman_active": true, "kinetic_energy": "O 70%, S 26%", "motion": "shifts SO₄ groups"}, {"frequency_cm-1": 134, "symmetry": "Bu (⊥ b)", "relative_intensity": 0, "raman_active": false, "kinetic_energy": "O 71%, Co 24%", "motion": "turns SO₄ groups"}, {"frequency_cm-1": 138, "symmetry": "Bu (⊥ b)", "relative_intensity": 0, "raman_active": false, "kinetic_energy": "O 68%, Co 21%", "motion": "turns SO₄ groups"}, {"frequency_cm-1": 143, "symmetry": "Au (∥ b)", "relative_intensity": 0, "raman_active": false, "kinetic_energy": "Co 58%, O 33%"}, {"frequency_cm-1": 150, "symmetry": "Ag", "relative_intensity": null, "raman_active": true, "kinetic_energy": "O 75%, S 20%", "motion": "shifts SO₄ groups"}, {"frequency_cm-1": 152, "symmetry": "Bg", "relative_intensity": null, "raman_active": true, "kinetic_energy": "O 88%", "motion": "turns SO₄ groups"}, {"frequency_cm-1": 158, "symmetry": "Ag", "relative_intensity": null, "raman_active": true, "kinetic_energy": "O 81%"}, {"frequency_cm-1": 158, "symmetry": "Au (∥ b)", "relative_intensity": 2, "raman_active": false, "kinetic_energy": "Co 43%, O 40%, S 15%"}, {"frequency_cm-1": 162, "symmetry": "Bg", "relative_intensity": null, "raman_active": true, "kinetic_energy": "O 82%", "motion": "turns SO₄ groups"}, {"frequency_cm-1": 177, "symmetry": "Au (∥ b)", "relative_intensity": 1, "raman_active": false, "kinetic_energy": "O 81%", "motion": "turns SO₄ groups"}, {"frequency_cm-1": 184, "symmetry": "Bu (⊥ b)", "relative_intensity": 3, "raman_active": false, "kinetic_energy": "Co 55%, O 34%"}, {"frequency_cm-1": 185, "symmetry": "Au (∥ b)", "relative_intensity": 0, "raman_active": false, "kinetic_energy": "O 58%, Co 21%, S 19%"}, {"frequency_cm-1": 195, "symmetry": "Ag", "relative_intensity": null, "raman_active": true, "kinetic_energy": "O 91%", "motion": "turns SO₄ groups"}, {"frequency_cm-1": 198, "symmetry": "Bg", "relative_intensity": null, "raman_active": true, "kinetic_energy": "O 72%, S 27%", "motion": "shifts SO₄ groups"}, {"frequency_cm-1": 210, "symmetry": "Bu (⊥ b)", "relative_intensity": 5, "raman_active": false, "kinetic_energy": "Co 49%, O 44%"}, {"frequency_cm-1": 212, "symmetry": "Au (∥ b)", "relative_intensity": 0, "raman_active": false, "kinetic_energy": "O 67%, Co 24%"}, {"frequency_cm-1": 218, "symmetry": "Ag", "relative_intensity": null, "raman_active": true, "kinetic_energy": "O 94%", "motion": "turns SO₄ groups"}, {"frequency_cm-1": 226, "symmetry": "Bg", "relative_intensity": null, "raman_active": true, "kinetic_energy": "O 88%", "motion": "turns SO₄ groups"}, {"frequency_cm-1": 228, "symmetry": "Au (∥ b)", "relative_intensity": 0, "raman_active": false, "kinetic_energy": "O 53%, Co 40%"}, {"frequency_cm-1": 241, "symmetry": "Bu (⊥ b)", "relative_intensity": 4, "raman_active": false, "kinetic_energy": "O 70%, Co 18%"}, {"frequency_cm-1": 268, "symmetry": "Bg", "relative_intensity": null, "raman_active": true, "kinetic_energy": "O 78%"}, {"frequency_cm-1": 277, "symmetry": "Bu (⊥ b)", "relative_intensity": 9, "raman_active": false, "kinetic_energy": "Co 52%, O 34%", "motion": "stretches Co–O"}, {"frequency_cm-1": 288, "symmetry": "Au (∥ b)", "relative_intensity": 7, "raman_active": false, "kinetic_energy": "Co 49%, O 43%", "motion": "stretches Co–O"}, {"frequency_cm-1": 322, "symmetry": "Ag", "relative_intensity": null, "raman_active": true, "kinetic_energy": "Li 81%, O 18%"}, {"frequency_cm-1": 328, "symmetry": "Bg", "relative_intensity": null, "raman_active": true, "kinetic_energy": "Li 77%, O 17%"}, {"frequency_cm-1": 331, "symmetry": "Au (∥ b)", "relative_intensity": 0, "raman_active": false, "kinetic_energy": "Li 86%"}, {"frequency_cm-1": 347, "symmetry": "Bu (⊥ b)", "relative_intensity": 26, "raman_active": false, "kinetic_energy": "Li 79%, O 17%"}, {"frequency_cm-1": 373, "symmetry": "Bg", "relative_intensity": null, "raman_active": true, "kinetic_energy": "Li 76%, O 23%"}, {"frequency_cm-1": 373, "symmetry": "Bu (⊥ b)", "relative_intensity": 19, "raman_active": false, "kinetic_energy": "Li 81%, O 15%"}, {"frequency_cm-1": 375, "symmetry": "Ag", "relative_intensity": null, "raman_active": true, "kinetic_energy": "Li 86%"}, {"frequency_cm-1": 384, "symmetry": "Au (∥ b)", "relative_intensity": 0, "raman_active": false, "kinetic_energy": "Li 74%, O 24%"}, {"frequency_cm-1": 429, "symmetry": "Au (∥ b)", "relative_intensity": 15, "raman_active": false, "kinetic_energy": "Li 70%, O 26%"}, {"frequency_cm-1": 432, "symmetry": "Bu (⊥ b)", "relative_intensity": 3, "raman_active": false, "kinetic_energy": "Li 53%, O 42%"}, {"frequency_cm-1": 459, "symmetry": "Au (∥ b)", "relative_intensity": 0, "raman_active": false, "kinetic_energy": "O 96%", "motion": "bends SO₄ groups"}, {"frequency_cm-1": 460, "symmetry": "Ag", "relative_intensity": null, "raman_active": true, "kinetic_energy": "O 79%, Li 20%", "motion": "bends SO₄ groups"}, {"frequency_cm-1": 461, "symmetry": "Bg", "relative_intensity": null, "raman_active": true, "kinetic_energy": "O 77%, Li 21%", "motion": "bends SO₄ groups"}, {"frequency_cm-1": 465, "symmetry": "Bg", "relative_intensity": null, "raman_active": true, "kinetic_energy": "O 72%, Li 28%", "motion": "bends SO₄ groups"}, {"frequency_cm-1": 467, "symmetry": "Bu (⊥ b)", "relative_intensity": 1, "raman_active": false, "kinetic_energy": "O 97%", "motion": "bends SO₄ groups"}, {"frequency_cm-1": 473, "symmetry": "Ag", "relative_intensity": null, "raman_active": true, "kinetic_energy": "O 66%, Li 33%", "motion": "bends SO₄ groups"}, {"frequency_cm-1": 481, "symmetry": "Ag", "relative_intensity": null, "raman_active": true, "kinetic_energy": "O 62%, Li 38%", "motion": "bends SO₄ groups"}, {"frequency_cm-1": 501, "symmetry": "Bg", "relative_intensity": null, "raman_active": true, "kinetic_energy": "Li 53%, O 46%"}, {"frequency_cm-1": 503, "symmetry": "Au (∥ b)", "relative_intensity": 3, "raman_active": false, "kinetic_energy": "O 77%, Li 20%", "motion": "bends SO₄ groups"}, {"frequency_cm-1": 522, "symmetry": "Bu (⊥ b)", "relative_intensity": 2, "raman_active": false, "kinetic_energy": "O 62%, Li 36%", "motion": "bends SO₄ groups"}, {"frequency_cm-1": 605, "symmetry": "Ag", "relative_intensity": null, "raman_active": true, "kinetic_energy": "O 72%, S 26%", "motion": "bends SO₄ groups"}, {"frequency_cm-1": 609, "symmetry": "Bu (⊥ b)", "relative_intensity": 3, "raman_active": false, "kinetic_energy": "O 70%, S 26%", "motion": "bends SO₄ groups"}, {"frequency_cm-1": 610, "symmetry": "Bg", "relative_intensity": null, "raman_active": true, "kinetic_energy": "O 70%, S 24%", "motion": "bends SO₄ groups"}, {"frequency_cm-1": 614, "symmetry": "Au (∥ b)", "relative_intensity": 2, "raman_active": false, "kinetic_energy": "O 74%, S 22%", "motion": "bends SO₄ groups"}, {"frequency_cm-1": 628, "symmetry": "Au (∥ b)", "relative_intensity": 10, "raman_active": false, "kinetic_energy": "O 75%, S 22%", "motion": "bends SO₄ groups"}, {"frequency_cm-1": 631, "symmetry": "Ag", "relative_intensity": null, "raman_active": true, "kinetic_energy": "O 78%, S 20%", "motion": "bends SO₄ groups"}, {"frequency_cm-1": 634, "symmetry": "Bu (⊥ b)", "relative_intensity": 11, "raman_active": false, "kinetic_energy": "O 74%, S 23%", "motion": "bends SO₄ groups"}, {"frequency_cm-1": 635, "symmetry": "Bg", "relative_intensity": null, "raman_active": true, "kinetic_energy": "O 84%, S 15%", "motion": "bends SO₄ groups"}, {"frequency_cm-1": 651, "symmetry": "Bu (⊥ b)", "relative_intensity": 0, "raman_active": false, "kinetic_energy": "O 75%, S 20%", "motion": "bends SO₄ groups"}, {"frequency_cm-1": 653, "symmetry": "Ag", "relative_intensity": null, "raman_active": true, "kinetic_energy": "O 65%, S 25%", "motion": "bends SO₄ groups"}, {"frequency_cm-1": 657, "symmetry": "Bg", "relative_intensity": null, "raman_active": true, "kinetic_energy": "O 75%, S 20%", "motion": "bends SO₄ groups"}, {"frequency_cm-1": 667, "symmetry": "Au (∥ b)", "relative_intensity": 0, "raman_active": false, "kinetic_energy": "O 71%, S 19%", "motion": "bends SO₄ groups"}, {"frequency_cm-1": 1003, "symmetry": "Au (∥ b)", "relative_intensity": 7, "raman_active": false, "kinetic_energy": "O 95%", "motion": "stretches S–O"}, {"frequency_cm-1": 1009, "symmetry": "Bg", "relative_intensity": null, "raman_active": true, "kinetic_energy": "O 97%", "motion": "stretches S–O symmetrically"}, {"frequency_cm-1": 1009, "symmetry": "Ag", "relative_intensity": null, "raman_active": true, "kinetic_energy": "O 95%", "motion": "stretches S–O"}, {"frequency_cm-1": 1009, "symmetry": "Bu (⊥ b)", "relative_intensity": 0, "raman_active": false, "kinetic_energy": "O 97%", "motion": "stretches S–O symmetrically"}, {"frequency_cm-1": 1058, "symmetry": "Ag", "relative_intensity": null, "raman_active": true, "kinetic_energy": "O 58%, S 42%", "motion": "stretches S–O antisymmetrically"}, {"frequency_cm-1": 1069, "symmetry": "Ag", "relative_intensity": null, "raman_active": true, "kinetic_energy": "O 57%, S 43%", "motion": "stretches S–O antisymmetrically"}, {"frequency_cm-1": 1078, "symmetry": "Bu (⊥ b)", "relative_intensity": 68, "raman_active": false, "kinetic_energy": "O 58%, S 42%", "motion": "stretches S–O antisymmetrically"}, {"frequency_cm-1": 1082, "symmetry": "Bg", "relative_intensity": null, "raman_active": true, "kinetic_energy": "O 55%, S 45%", "motion": "stretches S–O antisymmetrically"}, {"frequency_cm-1": 1085, "symmetry": "Bu (⊥ b)", "relative_intensity": 100, "raman_active": false, "kinetic_energy": "O 56%, S 44%", "motion": "stretches S–O antisymmetrically"}, {"frequency_cm-1": 1089, "symmetry": "Au (∥ b)", "relative_intensity": 64, "raman_active": false, "kinetic_energy": "O 58%, S 41%", "motion": "stretches S–O antisymmetrically"}, {"frequency_cm-1": 1097, "symmetry": "Au (∥ b)", "relative_intensity": 11, "raman_active": false, "kinetic_energy": "O 57%, S 43%", "motion": "stretches S–O antisymmetrically"}, {"frequency_cm-1": 1181, "symmetry": "Bg", "relative_intensity": null, "raman_active": true, "kinetic_energy": "O 56%, S 44%", "motion": "stretches S–O antisymmetrically"}, {"frequency_cm-1": 1182, "symmetry": "Au (∥ b)", "relative_intensity": 10, "raman_active": false, "kinetic_energy": "O 56%, S 43%", "motion": "stretches S–O antisymmetrically"}, {"frequency_cm-1": 1184, "symmetry": "Bu (⊥ b)", "relative_intensity": 31, "raman_active": false, "kinetic_energy": "O 57%, S 42%", "motion": "stretches S–O antisymmetrically"}, {"frequency_cm-1": 1197, "symmetry": "Ag", "relative_intensity": null, "raman_active": true, "kinetic_energy": "O 60%, S 40%", "motion": "stretches S–O antisymmetrically"}, {"frequency_cm-1": 1247, "symmetry": "Bg", "relative_intensity": null, "raman_active": true, "kinetic_energy": "O 58%, S 42%", "motion": "stretches S–O antisymmetrically"}]}, "ground_state": {"method": "r²SCAN+U", "program": "dft", "energy_above_hull_meV_per_atom": 0, "magnetic_order": "antiferromagnetic"}, "notes_on_the_results": {"notes": ["The Born charges, as means over directions and each element's atoms, are 1.11 for Li, 2.43 for Co, 3.71 for S and −1.51 for O. A line's dipole needn't follow from the mean Born charges, since their principal values run from −2.66 to −0.86 for O."]}, "run_times": {"this_property": ["r²SCAN+U finite-difference Γ-point phonons with their ground state (26 atoms, 45 k-points, spin-polarised): 2.2 h on 16 vCPUs (AMD EPYC).", "r²SCAN+U single point with Berry-phase polarisation, 40 runs (26 atoms, 45 k-points, spin-polarised): 14 to 26 s each on 16 vCPUs (AMD EPYC), summing to 14 min.", "HSE06 single point (26 atoms, 8 k-points, spin-polarised): 3.4 min on 16 vCPUs (AMD EPYC).", "HSE06 DFPT permittivity and Born charges with their ground state (26 atoms, 8 k-points, further k-points of its own for the field's response, spin-polarised): 6.5 min on 16 vCPUs (AMD EPYC).", "Together these used 42 vCPU-hours."]}}